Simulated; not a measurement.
{"formula": "U3TaC4", "space_group": "P2/c", "property": "barrier to an atom's migration", "of": {"atom": "C", "mechanism": "vacancy", "path": "the easiest that leads in all three directions"}, "method": {"name": "r²SCAN in a supercell, on paths from nudged elastic bands in the learned potential PET-OMat", "program": "The DFT code, with UPET 0.3.1 and ASE 3.30 for the paths", "known_error": ""}, "notes": ["The barrier is the least energy, above the lowest form of one isolated vacancy, at which the hops that were found join into one network in three directions. The energy to make the vacancy, its binding to other defects, and zero-point motion are left out.", "The supercell has 64 atoms and repeats every 9.7 Å, with the crystal's lattice held. The vacancy is neutral, since the crystal is a metal.", "The potential's own figures and the size corrections come from structures that the learned potential PET-OMat relaxed and DFT didn't. The potential was trained on PBE.", "Each energy has its own size correction, for the strain between the defect and its periodic copies, which the potential finds in a cell of 320 atoms.", "An element's sites are numbered in the order in which the structure lists them.", "The search follows a limited number of forms and hops, and can miss a lower path.", "Fixed settings of the search for hops, unless a run says otherwise: BFGS relaxes the defect's forms to 0.015 eV/Å or for 150 steps, whichever comes first. Each hop is first relaxed halfway along, in up to 5 of the roomiest ways past the atoms in between. Only hops that may bear on a barrier, and a few more, get a band, by one of those ways. Another way gets one only if its middle lies below that band's top, so a lower way can be missed. A band starts with 5 to 9 images between its ends, and has springs of 1 eV/Å² and the improved tangent. FIRE moves it to 0.3 eV/Å or for 25 steps, and then, with its top image climbing and looser limits for the others, to 0.04 eV/Å or for 80 steps. A band that passes a resting place is split there. A top image that hasn't settled is then moved on its own, by BFGS. A hop is given up if its ends relax to other places, if over 0.12 eV/Å is left on its top image, or if an atom jumps over 2.2 Å between images. In a larger cell BFGS relaxes each form and saddle to 0.01 eV/Å or for 110 steps, with a saddle kept from moving along its unstable mode, or along its band if none is found. It counts as lost there if its fastest atom's distance to one of its 4 nearest neighbours changes by over 0.3 Å. Any band still running 120 minutes into the search is stopped, and so is any relaxation at 180 minutes.", "Fixed settings of the denser bands in PET-OMat: up to 12 hops that still have no saddle, and may decide the easiest path or the barrier that was asked for, get such bands from two starts, and keep the lower. Those have 7 to 35 images between their ends, whatever number the run has set, and springs of 5 eV/Å². FIRE moves them whole for up to 250 steps, and only then do their top images climb, by BFGS. They are given up 220 minutes into the search, and in this potential the search's other two limits on time are 180 minutes longer than usual.", "Fixed settings of DFT's correction of a hop: it takes up to 10 quasi-Newton steps, which start from the potential's force constants and move no atom over 0.2 Å. They end once the next is predicted to change the energy by under 0.02 eV, or 0.06 after the last that is allowed, and that change is added. A saddle whose first forces reach 0.15 eV/Å (rms) is also tested by a step off it, if any step is left.", "The values leave out spin–orbit coupling.", "The remaining notes are on the crystal's structure and ground state.", "A partly filled 5f shell has several states in r²SCAN, and a calculation can end in one that is up to 0.1 eV per atom above the lowest, with another gap and another ranking of the magnetic orders. In our tests, r²SCAN's volumes for metals with moments on uranium ran from 4% too small to 7% too large. In our tests against measurement, r²SCAN bound uranium's carbides too weakly, by 0.05 to 0.3 eV per atom, and most where they have least carbon.", "DFT can miss strong correlation in the 5f bands of uranium, so the real states at the Fermi level may be quite different.", "r²SCAN can give a metal moments that are too large, or that the real one lacks, and can choose the wrong order."], "caution": "Some of these results are doubtful; see the notes after them.", "structure": {"cell": {"a": 6.034, "b": 6.81, "c": 5.814, "beta": 108.97}, "sites": [["U", "2e", 0, 0.118, 0.25], ["U", "2e", 0, 0.6322, 0.25], ["U", "2f", 0.5, 0.374, 0.25], ["Ta", "2f", 0.5, 0.8817, 0.25], ["C", "4g", 0.2718, 0.3562, 0.5135], ["C", "4g", 0.2787, 0.1159, 0.0063]], "relaxed_in": "r²SCAN", "starting_structure": "a calculated one from the Alexandria database"}, "values": {"barrier_in_all_three_directions_eV": 1.93, "hops_calculated_in_DFT": [{"between": "C1 and C1", "length_Å": 3.69, "direction": "along [101]", "saddle_above_the_lowest_form_eV": 1.63}, {"between": "C1 and C1", "length_Å": 3.78, "direction": "along ⟨210⟩", "saddle_above_the_lowest_form_eV": 1.93}], "neighbours_of_the_moving_atom": {"at_the_limiting_saddle": "2 U at 2.13 Å, 4 more U at 2.83 Å and 4 C at 3.11 to 3.15 Å", "nearest_other_atom_there": "U at 3.76 Å", "nearest_U_there_had_they_not_moved": "1.71 Å", "nearest_U_when_it_is_on_its_lattice_site": "5 at 2.37 to 2.63 Å"}, "size_correction_in_the_barrier_eV": -0.31, "by_the_learned_potential_alone": {"barrier_in_all_three_directions_eV": 1.95, "energies_along_the_limiting_hop_without_size_correction_eV": [0.0, 0.54, 1.51, 2.1, 2.26, 2.12, 1.54, 0.56, 0.01], "limiting_hop_bows_by_Å": 0.0}}, "ground_state": {"method": "r²SCAN", "program": "dft", "energy_above_hull_meV_per_atom": 22, "magnetic_order": "ferromagnetic", "kind_of_order_is_decided_in_this_method": false}, "notes_on_the_results": {"notes": ["As the potential relaxes it, without DFT, the vacancy is lowest at C1. It is 0.28 eV higher at C2.", "The path also needs 2 other kinds of hop, with lower saddles, which this calculation left to the potential.", "The supercell's net moment is 20.9 μB with the vacancy at rest, and 18.2 at the saddle. Each was started from one pattern of spins, and other states of the spins or orbitals, which weren't searched, could shift the barrier.", "On the potential's vacancy and saddle, r²SCAN found forces of 0.16 eV/Å (rms). Relaxing them in r²SCAN moved atoms by up to 0.07 Å. That took 1 step for the vacancy and 1 step for the saddle.", "Of 24 candidate hops, the potential has a finished band for 16. With no correction for the cell's size, it has the limiting hop's top at 2.26 eV. The lowest hops that this calculation left to the potential are one from C2 to C2, of 3.12 Å along ⟨210⟩, with its top at 1.49 eV; one from C1 to C2, of 3.29 Å along ⟨012⟩, at 1.61 eV; one from C1 to C1, of 3.20 Å along [101], at 1.73 eV. Those with no finished band include one from C1 to C1, of 4.92 Å along [1 0 −1], whose roughly relaxed middle lies at 2.40 eV.", "The easiest path, which crosses the crystal along one line in the ac plane, takes 1.72 eV, by a calculation that rests partly on structures which only the potential relaxed.", "The cells of the vacancy and the saddle may have ended in different states of their partly filled f shells, which would shift the barrier. PET-OMat takes no spins as input, and learned mostly from parallel ones.", "In the supercell the potential has 1.54 eV for the saddle that limits its own easiest path, and on the same structures, with no atom moved, a second potential, MACE-MPA-0, has 1.75 eV.", "The remaining notes are on the crystal's structure and ground state.", "The ground state's moments on uranium are the spins alone, without the orbital moments that spin–orbit coupling brings. The real moments on uranium, and their order, may be quite different, and in many such metals they vanish.", "The magnetic order is undecided, since the lowest states are too close to rank with confidence."]}, "run_times": {"this_property": ["The learned potential PET-OMat, relaxations and nudged elastic bands for a vacancy's hops, then single points of the smaller cell in MACE-MPA-0 (63 atoms, at least 16 paths, minima and saddles relaxed again with 319 atoms): 44 min on 16 vCPUs (Intel Xeon).", "The learned potential PET-OMat, finite-difference Hessian to precondition DFT's steps, 3 runs (63 atoms): 35 to 46 s each on 4 vCPUs, summing to 2.0 min.", "r²SCAN single point, 8 runs (63 atoms, 60 k-points, spin-polarised): 2.1 to 23 min each on 16 vCPUs, summing to 78 min.", "Together these used 33 vCPU-hours."]}}